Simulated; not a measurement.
{"formula": "Cs2Zn3SiAs4", "space_group": "C222", "property": "Bader charges", "method": {"name": "r²SCAN+rVV10, with Bader's analysis of the density", "program": "our DFT code", "known_error": "In our tests on over 100 crystals, our DFT code's and VASP's mean charges of an element differed by 0.01 e in the median, and by about 0.3 e at most, in perchlorates, where our DFT code's match a calculation with all the electrons."}, "notes": ["A Bader charge is not an oxidation state: in a salt it's usually smaller, and in an alloy it also counts how the atoms share the space.", "Our own script averages the atoms' charges, and gives any maximum of the density on a bond between two like atoms of a non-metal or metalloid to those atoms."], "caution": "The crystal's structure or ground state is in some doubt; see the notes after the results.", "structure": {"cell": {"a": 5.771, "b": 15.145, "c": 5.755}, "sites": [["Cs", "4k", 0.25, 0.25, 0.2392], ["Zn", "2a", 0, 0, 0], ["Zn", "2b", 0, 0.5, 0], ["Zn", "2c", 0.5, 0, 0.5], ["Si", "2d", 0, 0, 0.5], ["As", "8l", 0.2347, 0.0977, 0.7337]], "relaxed_in": "r²SCAN+rVV10", "starting_structure": "a calculated one, made by putting other elements into a structure from the Materials Project or the Crystallography Open Database and relaxing it with the learned potential PET-OMat"}, "values": {"mean_charges_e": {"Cs": 0.75, "Zn": 0.55, "Si": 0.99, "As": -1.04}, "mean_basin_volumes_Å3": {"Cs": 34.9, "Zn": 14.8, "Si": 13.7, "As": 30.9}}, "ground_state": {"method": "r²SCAN+rVV10", "program": "our DFT code", "energy_above_hull_meV_per_atom": 0, "magnetic_order": "none"}, "notes_on_the_results": {"notes": ["The remaining notes are on the crystal's structure and ground state.", "In r²SCAN+rVV10, a gap as narrow as this crystal's is often half the real one, or less."]}, "run_times": {"this_property": ["Our DFT code, r²SCAN+rVV10 single point with Bader charges (10 atoms, 160 k-points): 53 s on 4 vCPUs (Intel Xeon)."]}}